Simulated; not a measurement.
{"formula": "CuI", "space_group": "F-43m", "property": "the electronic and static permittivities, Born charges and optical vibrations at Γ", "method": {"name": "the dielectric response, starting from the crystal as relaxed in RPBE", "program": "our DFT code", "run_in": "RPBE", "as_run": ["Our DFT code calculated the response to a field and the vibrations at Γ by perturbation theory in RPBE, for the relaxed crystal. The k-mesh may be coarse for the vibrations. It wasn't refined further, since a small error in their forces would change the static permittivity by under 4%."], "by_quantity": ["birefringence: RPBE, of the electrons alone, at long wavelengths; in size", "refractive index: RPBE, of the electrons alone, at long wavelengths"], "in_general": "Perturbation theory gives the electronic permittivity and, except in most magnets, the Born charges. Where it can't take the ground state's functional, another stands in. Harmonic vibrations give the ions' part. Against measurements, r²SCAN's electronic permittivity was typically 5% off (HSE06's 2%), at worst 31% high or 66% low, and the top frequency 3%. Across 120 crystals, r²SCAN's static permittivity was typically 4% off below 20, and 21% above. Our DFT code gives the electrons' response and force constants. A repeat uses VASP. Our own scripts take slopes where runs give only forces or Berry phases, impose symmetry and sum rules, find the modes, and apply Gonze and Lee's formulas.", "caveats": ["In our tests r²SCAN's ε∞ was 7% above measurement in GaAs, but 29% in Cu₂O, whose band edge has d states."]}, "notes": ["Our DFT code calculated the response to a field and the vibrations at Γ by perturbation theory in RPBE, for the relaxed crystal. The k-mesh may be coarse for the vibrations. It wasn't refined further, since a small error in their forces would change the static permittivity by under 4%."], "caution": "Some of these results are doubtful; see the notes after them.", "values": {"electronic_permittivity": 6.02, "static_permittivity": 8.5, "refractive_index": 2.453, "birefringence": 0, "lowest_optical_vibration_at_Γ_in_cm⁻¹": 104, "highest_vibration_at_Γ_without_the_longitudinal_shift_in_cm⁻¹": 104, "highest_vibration_at_Γ_with_the_longitudinal_shift_in_cm⁻¹": 124}, "structure": {"cell": {"a": 6.194}, "sites": [["Cu", "4a", 0, 0, 0], ["I", "4c", 0.25, 0.25, 0.25]], "relaxed_in": "RPBE", "starting_structure": "a measured one from the Crystallography Open Database"}, "notes_on_the_results": {"notes": ["Electronic permittivity ε∞, with the ions held: 6.02. Well below the gap and above the vibrations, the mean gives a refractive index of 2.453. In RPBE, whose gaps are usually too narrow, the least direct gap is only 1.11 eV, so the index and the figures that follow from it may be too large. In our tests r²SCAN's ε∞ was 7% above measurement in GaAs, but 29% in Cu₂O, whose band edge has d states.", "Born charges in e, as means over directions: Cu +1.18, I −1.18.", "Static permittivity, with the ions free and the cell held: 8.54. The ions' part comes from the vibration at 104 cm⁻¹, whose kinetic energy is 67% Cu and 33% I.", "Optical vibrations at Γ, without the longitudinal shift, in cm⁻¹: 104* (×3). Those marked * are infrared-active. With the field that a long polar wave brings, the highest frequency in any direction is 124 cm⁻¹."], "on_the_method": {"caveats": ["In RPBE, whose gaps are usually too narrow, the least direct gap is only 1.11 eV, so the index and the figures that follow from it may be too large."]}}, "run_times": {"this_calculation": ["Our DFT code, RPBE DFPT Γ-point phonons, permittivity and Born charges with their ground state (2 atoms, 7×7×7 k-mesh, 8×8×8 k-mesh for the field's response in a reduced basis): 20 s on 4 vCPUs (Intel Xeon)."]}}